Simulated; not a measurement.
{"formula": "Ti2ZnAl3", "space_group": "Cmmm", "property": "plasma frequency and Fermi velocity", "method": {"name": "r²SCAN", "program": "The DFT code and BoltzTraP2 26.3.1", "known_error": "In our tests on 28 metals, its plasma frequencies missed the measured ones by 13% in the median and were mostly too high, most of all in the magnets Fe and FeSn, at 1.7 and 2.6 times the measured."}, "notes": ["BoltzTraP2 interpolated the bands from 369 irreducible k-points. The sums over the Fermi surface are at 300 K, without spin–orbit coupling. The plasma frequency is Drude's, unscreened. All electrons are taken to have one mean free path λ, which isn't calculated. Correlations that make electrons heavier are left out."], "structure": {"cell": {"a": 3.898, "b": 12.113, "c": 3.931}, "sites": [["Ti", "4i", 0, 0.3408, 0], ["Zn", "2a", 0, 0, 0], ["Al", "2c", 0.5, 0, 0.5], ["Al", "4j", 0, 0.171, 0.5]], "relaxed_in": "r²SCAN", "starting_structure": "a calculated one, made by putting other elements into a structure from the Materials Project or the Crystallography Open Database and relaxing it with the learned potential PET-OMat"}, "values": {"plasma_frequency_eV": 4.01, "rms_fermi_velocity_1e5_m_per_s": 4.52, "resistivity_times_mean_free_path_1e-16_ohm_m2": 14.5, "lowest_plasma_frequency_eV": 3.56, "highest_plasma_frequency_eV": 4.66, "resistivity_times_mean_free_path_along_best_axis_1e-16_ohm_m2": 11.0, "resistivity_times_mean_free_path_along_worst_axis_1e-16_ohm_m2": 17.5}, "ground_state": {"method": "r²SCAN", "program": "dft", "energy_above_hull_meV_per_atom": 0, "magnetic_order": "none"}, "notes_on_the_results": {"notes": ["The plasma frequency is 4.66 eV along a, 3.73 along b and 3.56 along c, with a root mean square of 4.01. On their own k-mesh, these sums have 0.46 states per eV and atom at the Fermi level.", "The resistivity times λ is 11.0 × 10⁻¹⁶ Ω m² along a, 17.2 along b and 17.5 along c, with a harmonic mean of 14.5."]}, "run_times": {"this_property": ["r²SCAN single point with band energies, 2 runs (6 atoms, 480 k-points): 11 s (bands at 149 k-points) and 17 s (bands at 320 k-points) on 4 vCPUs (AMD EPYC).", "r²SCAN single point with band energies (6 atoms, 480 k-points, bands at 369 k-points): 5 s on 16 vCPUs (AMD EPYC).", "BoltzTraP2, band interpolation and Boltzmann transport, 2 runs (6 atoms): 4 s (4 bands, 149 irreducible k-points) and 6 s (5 bands, 369 irreducible k-points) on 4 vCPUs (Intel Xeon).", "Together these used 3.9 vCPU-minutes."]}}